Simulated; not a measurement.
{"formula": "Ba(OH)I", "space_group": "Pnma", "property": "Seebeck coefficient against doping and temperature", "of": {"carriers": "holes"}, "method": {"name": "Boltzmann equation at a constant relaxation time, on HSE06's bands with spin–orbit coupling, as our own script fitted them to its levels and r²SCAN's", "program": "The DFT code and BoltzTraP2 26.3.1", "known_error": "In our only tests with gaps over 1 eV in r²SCAN, on three oxides and TiCoSb, whose gaps reach 2.2 eV, it fell short of all 14 measured coefficients, typically by a third. Our checks add no k-points between the lines that a note describes, so a value can occasionally be off by several times what they show, above all where many bands cross near an edge, as in a supercell."}, "notes": ["Each mass is that of one parabolic band with as many holes and the same conductivity or Seebeck coefficient.", "The values without an axis are for grains of all orientations side by side.", "While one sign of carrier conducts, the coefficient depends on how the relaxation time changes with energy, and not on its length. The second set of values has scattering in proportion to the density of states, which in doped crystals missed measurements by more, nearly always falling short, and sometimes had the wrong sign.", "Doping only moves the Fermi level in the static crystal's bands, which is crude at 10²¹ per cm³. Phonon drag and polarons are left out, and whether the crystal can be so doped or so heated isn't calculated.", "The remaining notes are on the crystal's structure and ground state.", "The gap in r²SCAN+rVV10 is typically 20 to 30% too narrow, by our tests.", "With spin–orbit coupling a gap in r²SCAN+rVV10 is usually too narrow, so it needn't be nearer the real one than the gap without."], "caution": "Some of these results are doubtful; see the notes after them.", "values": {"net_doping_per_cm3": [1e+18, 1e+19, 1e+20, 1e+21], "seebeck_coefficient_microvolt_per_K": {"300 K": [546, 352, 186, 100], "600 K": [704, 507, 317, 158], "900 K": [771, 573, 377, 192]}, "seebeck_coefficient_with_scattering_by_density_of_states_microvolt_per_K": {"300 K": [452, 256, 85, 27], "600 K": [581, 384, 195, 73], "900 K": [666, 468, 274, 118]}, "seebeck_coefficient_by_axis_microvolt_per_K": {"a": {"300 K": [540, 345, 179, 101], "600 K": [707, 510, 321, 171], "900 K": [780, 582, 386, 203]}, "b": {"300 K": [546, 352, 188, 104], "600 K": [706, 509, 319, 156], "900 K": [772, 574, 378, 193]}, "c": {"300 K": [562, 367, 196, null], "600 K": [694, 497, 304, 135], "900 K": [747, 548, 351, 162]}}, "conductivity_over_relaxation_time_1e18_per_ohm_m_s": {"300 K": [0.018, 0.18, 1.5, 11], "600 K": [0.012, 0.12, 1.2, 10], "900 K": [0.01, 0.1, 0.99, 9.0]}, "conductivity_over_relaxation_time_by_axis_1e18_per_ohm_m_s": {"a": {"300 K": [0.021, 0.21, 1.8, 12], "600 K": [0.014, 0.14, 1.4, 12], "900 K": [0.012, 0.12, 1.2, 11]}, "b": {"300 K": [0.023, 0.23, 2.0, 15], "600 K": [0.016, 0.16, 1.6, 14], "900 K": [0.013, 0.13, 1.3, 12]}, "c": {"300 K": [0.0094, 0.093, 0.86, null], "600 K": [0.0067, 0.067, 0.65, 5.2], "900 K": [0.005, 0.05, 0.49, 4.2]}}, "fermi_level_below_the_valence_band_top_eV": {"300 K": [-0.1, -0.04, 0.04, 0.15], "600 K": [-0.27, -0.16, -0.03, 0.12], "900 K": [-0.48, -0.31, -0.12, 0.08]}, "conductivity_mass_in_electron_masses": {"300 K": [1.6, 1.6, 1.8, 2.6], "600 K": [2.3, 2.3, 2.4, 2.8], "900 K": [2.8, 2.8, 2.8, 3.1]}, "seebeck_mass_in_electron_masses": {"300 K": [1.5, 1.5, 1.8, 3.6], "600 K": [2.6, 2.6, 2.7, 3.3], "900 K": [2.9, 2.9, 2.9, 3.0]}, "highest_power_factor_over_relaxation_time_1e10_W_per_m_K2_s": {"300 K": 11, "600 K": 25, "900 K": 33}, "doping_at_that_power_factor_per_cm3": {"300 K": 1e+21, "600 K": 1e+21, "900 K": 1e+21}, "seebeck_coefficient_at_that_power_factor_microvolt_per_K": {"300 K": 100, "600 K": 158, "900 K": 192}, "gap_of_these_bands_eV": 4.95}, "structure": {"cell": {"a": 7.981, "b": 4.481, "c": 11.002}, "sites": [["Ba", "4c", 0.1884, 0.25, 0.0813], ["O", "4c", 0.3676, 0.25, 0.4646], ["H", "4c", 0.285, 0.25, 0.4005], ["I", "4c", 0.4695, 0.25, 0.8195]], "relaxed_in": "r²SCAN+rVV10", "starting_structure": "a calculated one from the Materials Project"}, "ground_state": {"method": "r²SCAN+rVV10", "program": "dft", "energy_above_hull_meV_per_atom": 0, "magnetic_order": "none"}, "notes_on_the_results": {"notes": ["The bands are r²SCAN's, corrected by a fit to HSE06's own levels at 50 k-points. Near the edges the fit misses a point that is left out of it by about 10 meV, on average.", "The bands have a gap of 4.95 eV, against a gap of 4.49 eV in r²SCAN with spin–orbit coupling.", "Within 0.3 eV of their top, the valence bands have maxima at Γ (one valley), at Γ (one valley, 0.16 eV lower) and at Γ (one valley, 0.27 eV lower).", "The sums count the calculated bands' states within 1.2 eV of the band edges, with BoltzTraP2's limit on the Fermi function's argument (fd._FD_XMAX) set to 60. For the second set, our script finds the mean squared velocity at each energy in bins of 0.005 meV, on up to eight randomly shifted k-meshes.", "BoltzTraP2 interpolated the bands from 365 k-points that symmetry leaves distinct, and misses further points near the edges by about 1 meV. The crystal's lattice planes lie up to 11.0 Å apart, so each k-point near a band edge was put on a line of 12 across the zone, at right angles to those planes. As a check, the sums were repeated with lines of half as many, and with a Fourier series that is smoother from one line to the next, each time with other random shifts. That changes the given tables of Seebeck coefficients and conductivities by 5% or less, with a coefficient's size taken as at least 86 μV/K and at most 500. Any that it changes by over 5%, or doesn't give, is null, as is an axis's coefficient wherever its conductivity is. So is any mass or power factor that rests on one, or itself changes by over 10%, or whose best doping isn't settled.", "The highest power factor is sought among the dopings of 10¹⁷ to 10²¹ per cm³ that give the coefficient the carriers' own sign, and leave the Fermi level within 0.5 eV of the gap. At 300, 600 and 900 K it is still rising at one of those limits."]}, "run_times": {"this_property": ["r²SCAN single point, 2 runs (16 atoms): 10 s (30 k-points) and 23 s (108 k-points) on 4 vCPUs (AMD EPYC).", "r²SCAN single point with band energies (16 atoms, 30 k-points, bands at 66 k-points): 23 s on 16 vCPUs (Intel Xeon).", "r²SCAN single point with band energies, 2 runs (16 atoms, 30 k-points): 13 s (bands at 6 k-points) and 14 s (bands at 9 k-points) on 4 vCPUs (AMD EPYC).", "r²SCAN+SOC single point with band energies, 6 runs (16 atoms, 30 k-points): from 11 s (bands at 5 k-points) to 48 s (bands at 84 k-points) on 16 vCPUs (AMD EPYC), summing to 2.4 min.", "Gaussian-process model of a hybrid's correction to the bands, 4 runs: 1 to 2 s each on 4 vCPUs (AMD EPYC), summing to 6 s.", "HSE06+SOC single point with band energies, 4 runs (16 atoms, 18 k-points, light settings): from 63 s to 91 s (both of those: bands at 12 k-points) on 32 vCPUs (AMD EPYC), summing to 5.5 min.", "r²SCAN+SOC single point with band energies, 3 runs (16 atoms, 30 k-points): from 45 s (bands at 80 k-points) to 2.1 min (bands at 81 k-points) on 16 vCPUs (Intel Xeon), summing to 4.6 min.", "BoltzTraP2, band interpolation and Boltzmann transport, 3 runs (16 atoms, 14 bands): from 42 s to 58 s (both of those: 365 irreducible k-points) on 4 vCPUs (Intel Xeon), summing to 2.5 min.", "BoltzTraP2, band interpolation and search for valleys (16 atoms, 14 bands, 130 irreducible k-points): 11 s on 4 vCPUs (Intel Xeon).", "Together these used 5.1 vCPU-hours."]}}